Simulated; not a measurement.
{"material": "amorphous Al₀.₉Ho₀.₁O₁.₅ on Si", "family": "amorphous insulators on silicon, germanium and other cubic channels", "design": {"channel": "Si", "host": "Al", "guest": "Ho", "share": 0.1, "nitrogen": 0}, "what": "one periodic stack of amorphous Al₀.₉Ho₀.₁O₁.₅ and Si(001), with two interfaces", "formula": "Al47Ho5O94Si88", "method": "A stack is periodic, with two abrupt interfaces on Si(001), and has no native oxide, interlayer, hydrogen or fixed charge. The insulator has just enough extra anions to take the electrons of the faces' cut bonds. The insulator was melted and quenched between the faces by the learned potential PET-MAD, with every mass set to 25 u, under restraints that keep the channel whole, its back bonds free of anions, the anions apart and the film unpolarised. Then r²SCAN relaxed it for up to about eight steps at one k-point, with the channel's inner planes held, and lined up the two sides by the potentials at their atoms. The insulator's edges are medians over 6 cells of the glass alone, which PET-MAD quenched and r²SCAN relaxed. They are from PBE0 with 1/ε∞ of exact exchange, in one snapshot of PET-MAD's zero-point and 300 K vibrations. The channel's edges are HSE06's at r²SCAN's lattice, with the valence edge raised as spin–orbit coupling raises r²SCAN's. The code is our DFT code, but for the channel's lattice and spin–orbit shift and the glass's ε∞, which are VASP's.", "check_against_measurements": {"summary": "This method failed its check, against internal photoemission from one group on 12 channels and photoemission from seven groups on silicon. Between channels, a change in the insulator's conduction edge over the channel's valence edge was 0.68 eV off (root mean square), where 0.5 was allowed and predicting no change gives 0.70. A change of insulator was 0.69 eV off for electrons, against 0.64, and 0.87 for holes, against 0.92. Without silica, both were about twice as far off as predicting no change. Against internal photoemission, the conduction edges of insulators other than silica lay 0.5 eV too low on silicon, on average, and 0.5 eV too high on germanium. Barriers for holes were 0.7 eV too high on average, and Al₂O₃'s and HfO₂'s on silicon 0.9 to 2.3 eV too high. Nine of the alloy channels weren't compared, SiGe among them. The channel's gap, which the barrier for electrons subtracts, is unchecked, as are the density, the permittivity and the bonds.", "properties": {}}, "known_limit": "Where our DFT code holds a lanthanide's 4f shell in the core, it uses pslibrary's PAW files with an added f projector. That projector was set by agreement with VASP, so a repeat in VASP isn't wholly independent.", "caveats": ["The potential feels no long-range field, and it sets where the ions near the interface end up, and so the interface's dipole. Melting eight pairs again in r²SCAN moved their mean barriers by up to 0.7 eV, and the standard errors leave that out.", "A stack has a gap if r²SCAN gives it over 0.3 eV at its one k-point. The others are averaged in, and the mean is unsound if they are the majority.", "The learned potential treated Ho as Y. DFT has Ho with its 4f shell in the core, so the edges leave out any 4f levels.", "By our own rule, a cell is partly crystallised if its cations' strongest Bragg peak is over half a perfect crystal's. Glassy ones have 0.15 to 0.4 of it, and some lie between.", "The hybrid's gaps of these glasses can miss those of real films by about 2 eV either way. Silica's is 9.9 eV against a measured 8.9 (Afanas'ev and Stesmans, 2000)."], "why_null": "On silicon, melts by this potential put the conduction edges of Al₂O₃, AlN and ZrO₂ 0.9 to 1.7 eV below those from internal photoemission, so such melts' barriers are left null where the cations are mostly Al or mostly Zr.", "against_photoemission": "This very pair wasn't compared. In the check's Al₂O₃ on Si, the insulator's conduction edge over the channel's valence edge is 1.37 eV below the median of 4 series of measurements (whose values span 0.6 eV), and the barrier for holes is 1.87 eV above the median of 6 series of measurements (whose values span 1.0 eV). This design may miss by another amount.", "this_stack": {"electron_barrier_ev": null, "hole_barrier_ev": null, "r2scan_gap_at_one_k_point_ev": 0.17}, "mean_of_all_stacks": {"electron_barrier_ev": null, "hole_barrier_ev": null, "percent_with_a_gap": 80.0}, "partly_crystallised": false, "strongest_bragg_peak_of_the_cations": 0.134, "mean_atom_of_the_channel_faces": {"bonds_to_insulator_anions": 1.938, "bonds_to_insulator_cations": 0.062, "bonds_along_the_face": 0.125, "share_with_under_four_bonds": 0.062}, "largest_force_left_ev_angstrom": 0.084, "quench_ps": 13.8, "structure_from_learned_potential": {"lattice_angstrom": [[10.88, 0.0, 0.0], [0.0, 10.88, 0.0], [0.0, 0.0, 30.3]], "sites_fractional": [["Si", 0.9644, 0.9533, 0.4429], ["Si", 0.2779, 0.2493, 0.4479], ["Si", 0.9708, 0.4706, 0.4435], ["Si", 0.2372, 0.7485, 0.4484], ["Si", 0.5345, 0.0168, 0.4468], ["Si", 0.7579, 0.2215, 0.4496], ["Si", 0.5022, 0.4428, 0.4558], ["Si", 0.7919, 0.7977, 0.4493], ["Si", 0.1321, 0.3697, 0.406], ["Si", 0.3814, 0.1145, 0.4013], ["Si", 0.1226, 0.8679, 0.3996], ["Si", 0.3868, 0.616, 0.4125], ["Si", 0.6359, 0.3582, 0.4033], ["Si", 0.8793, 0.1123, 0.4002], ["Si", 0.6339, 0.8711, 0.4022], ["Si", 0.8694, 0.6278, 0.4056], ["Si", 0.0044, 0.2479, 0.3596], ["Si", 0.2477, 0.998, 0.3581], ["Si", 0.9955, 0.7436, 0.3578], ["Si", 0.2555, 0.5027, 0.3623], ["Si", 0.5009, 0.2479, 0.3581], ["Si", 0.748, 0.9988, 0.3564], ["Si", 0.5003, 0.7429, 0.3618], ["Si", 0.7461, 0.5003, 0.3602], ["Si", 0.125, 0.125, 0.3142], ["Si", 0.375, 0.375, 0.3142], ["Si", 0.125, 0.625, 0.3142], ["Si", 0.375, 0.875, 0.3142], ["Si", 0.625, 0.125, 0.3142], ["Si", 0.875, 0.375, 0.3142], ["Si", 0.625, 0.625, 0.3142], ["Si", 0.875, 0.875, 0.3142], ["Si", 0.0, 0.0, 0.2693], ["Si", 0.25, 0.25, 0.2693], ["Si", 0.0, 0.5, 0.2693], ["Si", 0.25, 0.75, 0.2693], ["Si", 0.5, 0.0, 0.2693], ["Si", 0.75, 0.25, 0.2693], ["Si", 0.5, 0.5, 0.2693], ["Si", 0.75, 0.75, 0.2693], ["Si", 0.125, 0.375, 0.2244], ["Si", 0.375, 0.125, 0.2244], ["Si", 0.125, 0.875, 0.2244], ["Si", 0.375, 0.625, 0.2244], ["Si", 0.625, 0.375, 0.2244], ["Si", 0.875, 0.125, 0.2244], ["Si", 0.625, 0.875, 0.2244], ["Si", 0.875, 0.625, 0.2244], ["Si", 0.0, 0.25, 0.1795], ["Si", 0.25, 0.0, 0.1795], ["Si", 0.0, 0.75, 0.1795], ["Si", 0.25, 0.5, 0.1795], ["Si", 0.5, 0.25, 0.1795], ["Si", 0.75, 0.0, 0.1795], ["Si", 0.5, 0.75, 0.1795], ["Si", 0.75, 0.5, 0.1795], ["Si", 0.125, 0.125, 0.1346], ["Si", 0.375, 0.375, 0.1346], ["Si", 0.125, 0.625, 0.1346], ["Si", 0.375, 0.875, 0.1346], ["Si", 0.625, 0.125, 0.1346], ["Si", 0.875, 0.375, 0.1346], ["Si", 0.625, 0.625, 0.1346], ["Si", 0.875, 0.875, 0.1346], ["Si", 0.996, 0.0069, 0.0896], ["Si", 0.2478, 0.253, 0.0893], ["Si", 0.9987, 0.5061, 0.0888], ["Si", 0.2426, 0.7537, 0.0879], ["Si", 0.5004, 0.0057, 0.0888], ["Si", 0.7441, 0.2552, 0.087], ["Si", 0.5001, 0.5055, 0.0867], ["Si", 0.7438, 0.7534, 0.0882], ["Si", 0.1266, 0.3821, 0.0439], ["Si", 0.3815, 0.139, 0.0441], ["Si", 0.1157, 0.8851, 0.0431], ["Si", 0.372, 0.6343, 0.0418], ["Si", 0.6263, 0.3848, 0.0381], ["Si", 0.8739, 0.1314, 0.0427], ["Si", 0.6217, 0.8824, 0.0416], ["Si", 0.8762, 0.6363, 0.0435], ["Si", 0.9767, 0.2846, 0.9999], ["Si", 0.2567, 0.0074, 0.0036], ["Si", 0.9717, 0.7835, 0.9954], ["Si", 0.2706, 0.4854, 0.998], ["Si", 0.4789, 0.2802, 0.9923], ["Si", 0.7667, 0.9909, 0.9968], ["Si", 0.4585, 0.7962, 0.9978], ["Si", 0.7742, 0.5008, 0.9954], ["O", 0.9713, 0.702, 0.7983], ["O", 0.3025, 0.6805, 0.7802], ["O", 0.2381, 0.162, 0.4903], ["Al", 0.4201, 0.2833, 0.8795], ["Al", 0.0747, 0.2761, 0.6776], ["O", 0.6105, 0.7393, 0.879], ["Ho", 0.4235, 0.1581, 0.5361], ["O", 0.588, 0.461, 0.4981], ["O", 0.6422, 0.0086, 0.5796], ["Al", 0.9048, 0.1951, 0.7451], ["O", 0.9901, 0.4902, 0.4971], ["O", 0.8001, 0.202, 0.504], ["O", 0.9231, 0.3098, 0.6566], ["O", 0.3523, 0.8998, 0.9882], ["O", 0.3808, 0.937, 0.8691], ["O", 0.2245, 0.4496, 0.5249], ["O", 0.2335, 0.0812, 0.8087], ["Al", 0.7301, 0.6414, 0.9002], ["Al", 0.4391, 0.6114, 0.75], ["O", 0.3063, 0.5626, 0.6135], ["Al", 0.9206, 0.3371, 0.9086], ["Al", 0.4756, 0.6215, 0.5988], ["O", 0.4218, 0.7279, 0.5575], ["O", 0.7543, 0.3243, 0.9041], ["O", 0.6734, 0.3235, 0.807], ["O", 0.7596, 0.5519, 0.7599], ["Al", 0.9979, 0.0656, 0.6124], ["O", 0.9847, 0.4844, 0.9008], ["Al", 0.8752, 0.4137, 0.6124], ["Al", 0.0917, 0.5936, 0.9247], ["Al", 0.7573, 0.2464, 0.6684], ["Al", 0.6658, 0.6842, 0.7693], ["O", 0.859, 0.1325, 0.7972], ["Al", 0.4689, 0.2088, 0.68], ["O", 0.2046, 0.0812, 0.962], ["Al", 0.6694, 0.1759, 0.9168], ["Al", 0.2463, 0.829, 0.7641], ["O", 0.718, 0.3393, 0.6208], ["O", 0.9788, 0.9399, 0.6512], ["Ho", 0.2599, 0.842, 0.5597], ["O", 0.0588, 0.4435, 0.595], ["O", 0.4877, 0.4348, 0.8713], ["O", 0.8752, 0.3516, 0.4539], ["Al", 0.9727, 0.7917, 0.7503], ["Al", 0.6452, 0.3812, 0.8627], ["Al", 0.1594, 0.3482, 0.5615], ["O", 0.6074, 0.7324, 0.6083], ["Al", 0.908, 0.3386, 0.514], ["O", 0.5729, 0.2045, 0.8667], ["O", 0.6862, 0.5351, 0.8591], ["O", 0.1336, 0.6301, 0.8672], ["O", 0.8971, 0.938, 0.7463], ["Al", 0.527, 0.598, 0.8547], ["O", 0.7046, 0.0706, 0.9582], ["O", 0.3511, 0.9281, 0.738], ["Al", 0.1011, 0.1108, 0.52], ["Al", 0.2237, 0.9764, 0.8528], ["O", 0.6354, 0.1263, 0.4514], ["O", 0.1143, 0.0285, 0.5709], ["O", 0.6027, 0.2421, 0.5497], ["Al", 0.6749, 0.4027, 0.7531], ["Ho", 0.5907, 0.8337, 0.545], ["O", 0.0582, 0.2305, 0.7344], ["O", 0.8375, 0.3416, 0.7456], ["O", 0.5697, 0.7113, 0.7226], ["O", 0.497, 0.9843, 0.4972], ["O", 0.7333, 0.5765, 0.952], ["O", 0.9033, 0.7498, 0.7007], ["O", 0.9946, 0.455, 0.8099], ["Al", 0.9102, 0.4774, 0.7623], ["Al", 0.8519, 0.9491, 0.6896], ["O", 0.7146, 0.892, 0.6675], ["O", 0.0273, 0.7162, 0.9524], ["O", 0.3855, 0.2628, 0.8195], ["O", 0.5051, 0.4546, 0.7546], ["O", 0.8666, 0.8856, 0.9786], ["Al", 0.9492, 0.6138, 0.6756], ["O", 0.1208, 0.8207, 0.7275], ["O", 0.4393, 0.2096, 0.7376], ["O", 0.3714, 0.3823, 0.9824], ["Al", 0.3507, 0.482, 0.6616], ["O", 0.8301, 0.1182, 0.6989], ["O", 0.7467, 0.8056, 0.7933], ["O", 0.1108, 0.1559, 0.6403], ["O", 0.0152, 0.0153, 0.4875], ["O", 0.8612, 0.1216, 0.5916], ["O", 0.8493, 0.5512, 0.6397], ["O", 0.0412, 0.2585, 0.5325], ["Al", 0.9343, 0.0856, 0.8581], ["O", 0.5338, 0.6444, 0.799], ["O", 0.2577, 0.2495, 0.8899], ["Ho", 0.1613, 0.27, 0.8191], ["Al", 0.9876, 0.5734, 0.8483], ["Al", 0.3531, 0.9485, 0.6789], ["Al", 0.5939, 0.7594, 0.6661], ["Al", 0.1289, 0.5698, 0.513], ["O", 0.9938, 0.2416, 0.8659], ["O", 0.2708, 0.2409, 0.5781], ["O", 0.386, 0.6809, 0.869], ["O", 0.0178, 0.2459, 0.9477], ["O", 0.2703, 0.838, 0.4883], ["O", 0.6417, 0.0431, 0.794], ["O", 0.3973, 0.3319, 0.4664], ["O", 0.559, 0.4849, 0.5863], ["Al", 0.7911, 0.9716, 0.7899], ["Al", 0.146, 0.5826, 0.6046], ["O", 0.3159, 0.5693, 0.7101], ["O", 0.492, 0.7649, 0.9481], ["O", 0.3553, 0.0162, 0.5769], ["O", 0.8775, 0.3911, 0.9797], ["O", 0.131, 0.6757, 0.5571], ["Al", 0.8664, 0.7832, 0.8327], ["Al", 0.2511, 0.1065, 0.612], ["O", 0.6089, 0.1411, 0.6601], ["O", 0.2107, 0.5316, 0.9527], ["O", 0.8991, 0.9359, 0.8357], ["O", 0.2458, 0.3994, 0.7697], ["O", 0.8723, 0.6796, 0.8746], ["O", 0.7304, 0.7821, 0.4971], ["Al", 0.1817, 0.4834, 0.7258], ["Al", 0.647, 0.4009, 0.5498], ["Al", 0.3995, 0.3417, 0.7695], ["O", 0.0214, 0.5324, 0.7225], ["O", 0.5071, 0.5743, 0.6578], ["Al", 0.6131, 0.9926, 0.638], ["O", 0.7776, 0.1086, 0.8749], ["O", 0.0937, 0.0395, 0.8816], ["O", 0.3522, 0.1045, 0.6611], ["O", 0.4908, 0.8929, 0.6573], ["Al", 0.7014, 0.1681, 0.826], ["O", 0.1953, 0.8434, 0.8204], ["Al", 0.7304, 0.1416, 0.5593], ["Al", 0.0953, 0.8292, 0.6679], ["Al", 0.2547, 0.6963, 0.8374], ["O", 0.4441, 0.3494, 0.6533], ["Al", 0.5922, 0.4304, 0.6446], ["O", 0.6532, 0.3555, 0.6971], ["Al", 0.1427, 0.1637, 0.9191], ["Ho", 0.431, 0.071, 0.7917], ["O", 0.0826, 0.6742, 0.6479], ["O", 0.2316, 0.889, 0.6462], ["Al", 0.4642, 0.8095, 0.8942], ["O", 0.8156, 0.4103, 0.5535], ["O", 0.1933, 0.3938, 0.6767], ["O", 0.1419, 0.6397, 0.4614], ["O", 0.5188, 0.2399, 0.9417]]}, "structure_after_r2scan": {"lattice_angstrom": [[10.88, 0.0, 0.0], [0.0, 10.88, 0.0], [0.0, 0.0, 30.3]], "sites_fractional": [["Si", 0.9591, 0.9517, 0.4455], ["Si", 0.2746, 0.2479, 0.4498], ["Si", 0.9657, 0.467, 0.4456], ["Si", 0.2327, 0.749, 0.4507], ["Si", 0.5332, 0.0175, 0.4487], ["Si", 0.7566, 0.218, 0.4531], ["Si", 0.5004, 0.437, 0.4591], ["Si", 0.7902, 0.7968, 0.4515], ["Si", 0.1294, 0.3692, 0.4079], ["Si", 0.3799, 0.1139, 0.4034], ["Si", 0.1189, 0.871, 0.4004], ["Si", 0.3853, 0.616, 0.4127], ["Si", 0.6321, 0.3587, 0.4032], ["Si", 0.8779, 0.1126, 0.4007], ["Si", 0.6338, 0.8712, 0.4042], ["Si", 0.8677, 0.6273, 0.4077], ["Si", 0.0036, 0.248, 0.3605], ["Si", 0.248, 0.9976, 0.3591], ["Si", 0.9949, 0.7426, 0.3588], ["Si", 0.2541, 0.501, 0.3632], ["Si", 0.4984, 0.2458, 0.3589], ["Si", 0.7466, 0.998, 0.3573], ["Si", 0.5004, 0.7438, 0.3627], ["Si", 0.7463, 0.5001, 0.3611], ["Si", 0.125, 0.125, 0.3142], ["Si", 0.375, 0.375, 0.3142], ["Si", 0.125, 0.625, 0.3142], ["Si", 0.375, 0.875, 0.3142], ["Si", 0.625, 0.125, 0.3142], ["Si", 0.875, 0.375, 0.3142], ["Si", 0.625, 0.625, 0.3142], ["Si", 0.875, 0.875, 0.3142], ["Si", 0.0, 0.0, 0.2693], ["Si", 0.25, 0.25, 0.2693], ["Si", 0.0, 0.5, 0.2693], ["Si", 0.25, 0.75, 0.2693], ["Si", 0.5, 0.0, 0.2693], ["Si", 0.75, 0.25, 0.2693], ["Si", 0.5, 0.5, 0.2693], ["Si", 0.75, 0.75, 0.2693], ["Si", 0.125, 0.375, 0.2244], ["Si", 0.375, 0.125, 0.2244], ["Si", 0.125, 0.875, 0.2244], ["Si", 0.375, 0.625, 0.2244], ["Si", 0.625, 0.375, 0.2244], ["Si", 0.875, 0.125, 0.2244], ["Si", 0.625, 0.875, 0.2244], ["Si", 0.875, 0.625, 0.2244], ["Si", 0.0, 0.25, 0.1795], ["Si", 0.25, 0.0, 0.1795], ["Si", 0.0, 0.75, 0.1795], ["Si", 0.25, 0.5, 0.1795], ["Si", 0.5, 0.25, 0.1795], ["Si", 0.75, 0.0, 0.1795], ["Si", 0.5, 0.75, 0.1795], ["Si", 0.75, 0.5, 0.1795], ["Si", 0.125, 0.125, 0.1346], ["Si", 0.375, 0.375, 0.1346], ["Si", 0.125, 0.625, 0.1346], ["Si", 0.375, 0.875, 0.1346], ["Si", 0.625, 0.125, 0.1346], ["Si", 0.875, 0.375, 0.1346], ["Si", 0.625, 0.625, 0.1346], ["Si", 0.875, 0.875, 0.1346], ["Si", 0.9966, 0.0057, 0.0904], ["Si", 0.2473, 0.2531, 0.0906], ["Si", 1.0, 0.5037, 0.0896], ["Si", 0.243, 0.7539, 0.0888], ["Si", 0.5006, 0.0041, 0.0897], ["Si", 0.7462, 0.2542, 0.0886], ["Si", 0.4983, 0.5068, 0.0886], ["Si", 0.744, 0.7531, 0.0893], ["Si", 0.1266, 0.3789, 0.0444], ["Si", 0.3807, 0.1389, 0.0468], ["Si", 0.1175, 0.8849, 0.0444], ["Si", 0.3705, 0.6326, 0.043], ["Si", 0.6279, 0.3873, 0.0427], ["Si", 0.8747, 0.1297, 0.044], ["Si", 0.6222, 0.8802, 0.0426], ["Si", 0.8774, 0.6344, 0.0459], ["Si", 0.9754, 0.282, 0.0008], ["Si", 0.2561, 0.0105, 0.0056], ["Si", 0.9765, 0.7771, 0.9989], ["Si", 0.2728, 0.4801, 0.9997], ["Si", 0.4857, 0.2792, 0.9995], ["Si", 0.7715, 0.9851, 0.9997], ["Si", 0.4572, 0.795, 0.0006], ["Si", 0.7731, 0.4995, 0.9994], ["O", 0.962, 0.6972, 0.8007], ["O", 0.2978, 0.6756, 0.7819], ["O", 0.2335, 0.1598, 0.4921], ["Al", 0.4065, 0.2797, 0.8732], ["Al", 0.0677, 0.2684, 0.6799], ["O", 0.6036, 0.7332, 0.8819], ["Ho", 0.4176, 0.1514, 0.5362], ["O", 0.5867, 0.4524, 0.5014], ["O", 0.6381, 0.999, 0.5812], ["Al", 0.8947, 0.188, 0.7468], ["O", 0.9851, 0.4873, 0.4995], ["O", 0.7976, 0.197, 0.5074], ["O", 0.9157, 0.3021, 0.6593], ["O", 0.354, 0.9021, 0.9937], ["O", 0.3699, 0.9291, 0.8721], ["O", 0.2191, 0.4507, 0.5283], ["O", 0.2275, 0.0723, 0.8088], ["Al", 0.723, 0.6354, 0.9035], ["Al", 0.4328, 0.605, 0.752], ["O", 0.3004, 0.5604, 0.6159], ["Al", 0.9189, 0.3313, 0.9066], ["Al", 0.4716, 0.6176, 0.5992], ["O", 0.4166, 0.7231, 0.5582], ["O", 0.754, 0.32, 0.9065], ["O", 0.6621, 0.3168, 0.8101], ["O", 0.7516, 0.5447, 0.7633], ["Al", 0.991, 0.0582, 0.6146], ["O", 0.9833, 0.479, 0.9029], ["Al", 0.8693, 0.4062, 0.6147], ["Al", 0.0921, 0.5867, 0.9265], ["Al", 0.7488, 0.2376, 0.6691], ["Al", 0.658, 0.6775, 0.7711], ["O", 0.8479, 0.124, 0.7986], ["Al", 0.4591, 0.2001, 0.6785], ["O", 0.2035, 0.0813, 0.9631], ["Al", 0.67, 0.1719, 0.9213], ["Al", 0.236, 0.8212, 0.7646], ["O", 0.7102, 0.3317, 0.622], ["O", 0.9707, 0.9327, 0.6536], ["Ho", 0.2567, 0.8359, 0.561], ["O", 0.0535, 0.4382, 0.5978], ["O", 0.4749, 0.4287, 0.8718], ["O", 0.8675, 0.3488, 0.4572], ["Al", 0.9614, 0.783, 0.7516], ["Al", 0.6357, 0.3726, 0.8668], ["Al", 0.1546, 0.3452, 0.5631], ["O", 0.6004, 0.73, 0.6091], ["Al", 0.9039, 0.3358, 0.5166], ["O", 0.5626, 0.2053, 0.8729], ["O", 0.676, 0.5265, 0.8643], ["O", 0.1288, 0.6277, 0.8694], ["O", 0.8849, 0.9287, 0.7483], ["Al", 0.5199, 0.5916, 0.857], ["O", 0.717, 0.0585, 0.9586], ["O", 0.3394, 0.9211, 0.7379], ["Al", 0.097, 0.1075, 0.5216], ["Al", 0.2169, 0.9698, 0.8535], ["O", 0.6303, 0.1307, 0.4559], ["O", 0.1093, 0.0258, 0.5732], ["O", 0.596, 0.233, 0.5524], ["Al", 0.6681, 0.3953, 0.7554], ["Ho", 0.5859, 0.8299, 0.5452], ["O", 0.0503, 0.2222, 0.7376], ["O", 0.8305, 0.3345, 0.7501], ["O", 0.5609, 0.7057, 0.725], ["O", 0.4953, 0.9813, 0.4992], ["O", 0.7297, 0.5746, 0.9562], ["O", 0.8908, 0.7393, 0.7029], ["O", 0.9882, 0.4506, 0.8125], ["Al", 0.9028, 0.4716, 0.765], ["Al", 0.842, 0.9412, 0.6914], ["O", 0.7049, 0.8847, 0.67], ["O", 0.0322, 0.7088, 0.9561], ["O", 0.3815, 0.25, 0.8163], ["O", 0.4984, 0.4473, 0.7558], ["O", 0.8714, 0.8787, 0.9833], ["Al", 0.9396, 0.6054, 0.6775], ["O", 0.1096, 0.8119, 0.7287], ["O", 0.4309, 0.2008, 0.7359], ["O", 0.3773, 0.3785, 0.9865], ["Al", 0.3456, 0.4782, 0.6631], ["O", 0.8196, 0.1112, 0.7011], ["O", 0.7354, 0.7989, 0.7964], ["O", 0.1039, 0.1477, 0.643], ["O", 0.0077, 0.0096, 0.4911], ["O", 0.8534, 0.1153, 0.5951], ["O", 0.8374, 0.5406, 0.643], ["O", 0.0369, 0.2549, 0.5347], ["Al", 0.9247, 0.0792, 0.8588], ["O", 0.5277, 0.6355, 0.8013], ["O", 0.251, 0.2431, 0.8881], ["Ho", 0.1496, 0.2561, 0.8154], ["Al", 0.983, 0.5702, 0.8504], ["Al", 0.3427, 0.9401, 0.6785], ["Al", 0.5835, 0.7482, 0.6674], ["Al", 0.123, 0.5693, 0.5148], ["O", 0.9889, 0.2337, 0.8652], ["O", 0.2654, 0.2372, 0.5796], ["O", 0.3792, 0.6744, 0.8713], ["O", 0.013, 0.2434, 0.9481], ["O", 0.2649, 0.8386, 0.4907], ["O", 0.6286, 0.0368, 0.7975], ["O", 0.3936, 0.3295, 0.47], ["O", 0.5539, 0.4793, 0.5887], ["Al", 0.7792, 0.9644, 0.792], ["Al", 0.1401, 0.5785, 0.6062], ["O", 0.3102, 0.5613, 0.7122], ["O", 0.4834, 0.7627, 0.9504], ["O", 0.3495, 0.0115, 0.5777], ["O", 0.875, 0.3896, 0.9853], ["O", 0.1253, 0.674, 0.5595], ["Al", 0.8563, 0.7766, 0.8352], ["Al", 0.2421, 0.1015, 0.6116], ["O", 0.6002, 0.132, 0.661], ["O", 0.2118, 0.5227, 0.9541], ["O", 0.8872, 0.9295, 0.8384], ["O", 0.238, 0.3918, 0.7711], ["O", 0.865, 0.6727, 0.8773], ["O", 0.7305, 0.7826, 0.5], ["Al", 0.1744, 0.4774, 0.7272], ["Al", 0.6428, 0.3914, 0.5535], ["Al", 0.3917, 0.3334, 0.7673], ["O", 0.0137, 0.5249, 0.7247], ["O", 0.5038, 0.5732, 0.6594], ["Al", 0.605, 0.9818, 0.6389], ["O", 0.7691, 0.1061, 0.8764], ["O", 0.0871, 0.033, 0.8829], ["O", 0.3423, 0.0962, 0.6609], ["O", 0.482, 0.8842, 0.6594], ["Al", 0.689, 0.1624, 0.8286], ["O", 0.1871, 0.8371, 0.8211], ["Al", 0.7245, 0.133, 0.5612], ["Al", 0.0864, 0.8207, 0.6689], ["Al", 0.2494, 0.6922, 0.8388], ["O", 0.4396, 0.3464, 0.6558], ["Al", 0.5888, 0.4265, 0.6468], ["O", 0.6509, 0.35, 0.6988], ["Al", 0.1383, 0.1588, 0.9191], ["Ho", 0.4214, 0.0603, 0.7875], ["O", 0.0729, 0.6654, 0.6501], ["O", 0.2226, 0.8776, 0.6467], ["Al", 0.4569, 0.8037, 0.896], ["O", 0.8115, 0.4048, 0.5564], ["O", 0.1865, 0.3851, 0.6792], ["O", 0.1378, 0.6408, 0.464], ["O", 0.5432, 0.2311, 0.954]]}, "definitions": "The barrier for holes is the channel's valence edge less the insulator's, and that for electrons is the insulator's conduction edge less the channel's. By our own rule, the glass's valence edge passes over one filled level for every 20 anions, which in oxides usually puts it 0.2 to 0.7 eV under the highest, and with nitrogen can put it further. Its conduction edge passes over up to as many empty levels that are spread over fewer than ten atoms.", "run_times": ["r²SCAN and HSE06 on the channel's crystal in our DFT code (8 atoms): 26 s on 16 vCPUs (Intel Xeon).", "melt, quench and vibrations of the glass with PET-MAD, 6 runs (120 atoms): 2,425 to 4,408 s each on 4 vCPUs (AMD EPYC).", "r²SCAN relaxation of the glass in our DFT code, 6 runs (120 atoms): 76 to 588 s each on 16 vCPUs (AMD EPYC, Intel Xeon).", "levels of the glass in our DFT code, once with HSE06 and twice with dielectric-dependent PBE0, 6 runs (120 atoms): 117 to 457 s each on 16 vCPUs (AMD EPYC, Intel Xeon).", "melt and quench of the insulator on the channel with PET-MAD, 10 runs (234 atoms): 1,118 to 1,549 s each on 16 vCPUs (AMD EPYC).", "r²SCAN relaxation of the stack in our DFT code, 10 runs (234 atoms): 147 to 346 s each on 16 vCPUs (Intel Xeon)."]}